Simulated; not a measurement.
{"formula": "Ba4Au3Al", "space_group": "Pmm2", "property": "Mössbauer parameters", "of": {"nucleus": "197Au"}, "method": {"name": "r²SCAN", "program": "dft", "known_error": "Those of linear gold(I) were 11 to 38% too small, and those of square-planar gold(III) up to 1.9 mm/s off, most of all where the measured one is near zero."}, "notes": ["Spin–orbit coupling is left out, which can move the gradients at and beside Au. In our tests it moved some heavy elements' by next to nothing, and Bi's in Bi₂Se₃ by over half.", "Where the asymmetry is near 1, the signs and Vzz's axis say little.", "The line was fitted to shifts from −1.47 to +2.45 mm/s, so one outside that range may be further off."], "values": {"sites": {"Au1": {"isomer_shift_mm_per_s": null, "quadrupole_splitting_mm_per_s": -1.02, "Vzz_1e21_V_per_m2": -8.88, "asymmetry": 0.71, "Vzz_axis": "along b"}, "Au2": {"isomer_shift_mm_per_s": null, "quadrupole_splitting_mm_per_s": 1.07, "Vzz_1e21_V_per_m2": 9.12, "asymmetry": 0.83, "Vzz_axis": "along a"}, "Au3": {"isomer_shift_mm_per_s": null, "quadrupole_splitting_mm_per_s": -4.57, "Vzz_1e21_V_per_m2": -39.6, "asymmetry": 0.74, "Vzz_axis": "along b"}}}, "structure": {"cell": {"a": 4.683, "b": 4.838, "c": 12.312}, "sites": [["Ba", "1a", 0, 0, 0], ["Ba", "1b", 0, 0.5, 0.2942], ["Ba", "1c", 0.5, 0, 0.5131], ["Ba", "1d", 0.5, 0.5, 0.7793], ["Au", "1a", 0, 0, 0.7185], ["Au", "1b", 0, 0.5, 0.5712], ["Au", "1c", 0.5, 0, 0.1931], ["Al", "1d", 0.5, 0.5, 0.0964]], "relaxed_in": "r²SCAN", "starting_structure": "a calculated one from the Alexandria database"}, "ground_state": {"method": "r²SCAN", "program": "dft", "energy_above_hull_meV_per_atom": 57, "magnetic_order": "none"}, "notes_on_the_results": {"notes": ["The parameters are for atoms at rest. Velocities are for the γ ray of 77.3 keV. The splitting has the sign of eQVzz, for the ground level's tabulated quadrupole moment Q of +547 mb (Stone, IAEA, INDC(NDS)-0833, 2021). A site's number counts its element's sites in the structure's order.", "At Au1 the isomer shift comes out as +6.72 mm/s.", "At Au2 the isomer shift comes out as +6.80 mm/s.", "At Au3 the isomer shift comes out as +5.77 mm/s.", "By Löwdin's projections in the DFT code, Au1's d orbitals hold 9.72 electrons, and dxy + dx²−y² − (dxz + dyz)/2 − dz² is 0.00, with z along the axis of Vzz; Au2's d orbitals hold 9.72 electrons, and dxy + dx²−y² − (dxz + dyz)/2 − dz² is 0.00, with z along the axis of Vzz; Au3's d orbitals hold 9.65 electrons, and dxy + dx²−y² − (dxz + dyz)/2 − dz² is +0.05, with z along the axis of Vzz. These counts move charge from anions to cations, so they compare only between sites with like neighbours, and to about 0.03 electron. A positive imbalance makes Vzz more positive, but uneven p orbitals, which aren't counted, often outweigh it.", "The isomer shift is against a source in Pt, from the density at the nucleus by a straight line that is fitted to the measured shifts of 12 sites. It misses those by nearly a fifth of their range, so the shift isn't given as a value."]}, "run_times": {"this_property": ["r²SCAN single point with electric field gradients (8 atoms, 1,430 k-points): 3.3 min on 4 vCPUs (Intel Xeon).", "r²SCAN single point with electric field gradients on a coarser k-mesh as a check (8 atoms, 704 k-points): 2.6 min on 4 vCPUs (Intel Xeon).", "r²SCAN single point (8 atoms, 336 k-points): 47 s on 4 vCPUs (AMD EPYC).", "Together these used 27 vCPU-minutes."]}}